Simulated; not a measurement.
{"formula": "TiCl2", "space_group": "P-3m1", "property": "relaxed structure and ground state", "method": {"name": "SCAN", "program": "VASP 6.6.1", "in_general": "The crystal is relaxed with density functional theory in VASP, a plane-wave PAW code, using SCAN, a meta-GGA functional, with spin. DFT starts from a learned potential's guess (PET-MAD or PET-OMat) where that lies near the starting structure, and from the starting structure too where the guess goes far. A few collinear magnetic orders are tried wherever a moment survives, and the relaxation keeps the starting symmetry unless such an order lowers it. All this is at 0 K, for perfectly ordered crystals, without zero-point energy, spin–orbit coupling, a Hubbard U or long-range dispersion forces. VASP gives the energies, forces and stresses, and our own optimiser moves the atoms and the cell, with the stress corrected for the finite cutoff."}, "caution": "Some of these results are doubtful; see the notes after them.", "values": {"volume_Å3_per_atom": 22.95, "density_g_per_cm3": 2.87, "formation_energy_eV_per_atom": -1.825, "band_gap_eV": 0.95, "least_direct_gap_eV": 1.12, "magnetic_order": "antiferromagnetic", "net_spin_moment_μB_per_formula_unit": 0.0, "largest_atomic_spin_moment_μB": 1.45}, "structure": {"cell": {"a": 3.619, "c": 6.069}, "sites": [["Ti", "1a", 0, 0, 0], ["Cl", "2d", "1/3", "2/3", 0.2343]], "relaxed_in": "SCAN", "starting_structure": "a calculated one from the Materials Project", "before_relaxation": {"space_group": "P-3m1", "cell": {"a": 3.527, "c": 6.824}, "sites": [["Ti", "1a", 0, 0, 0], ["Cl", "2d", "1/3", "2/3", 0.2195]]}}, "measured": ["Measured at an unlisted temperature: a = 3.561 Å and c = 5.875 Å (Wyckoff, Crystal Structures, volume 1, 1963; COD 9009121). The relaxed volume is 6.7% larger. Only the cell is compared, since that entry's coordinates are uncertain."], "notes_on_the_results": {"notes": ["Relaxed TiCl₂: space group P-3m1, 3 atoms in the primitive cell, 22.95 Å³ per atom, 2.87 g/cm³", "Neighbours: Ti has 6 Cl at 2.53 Å [TiCl₆ octahedron]. Cl has 3 Ti at 2.53 Å. The shortest Ti–Ti distance is 3.62 Å.", "The strongest bonds, judged by their lengths, form layers, and the shortest contact between those is Cl–Cl at 3.84 Å.", "DFT ends in this structure both from the starting structure and from a learned potential's guess.", "Formation energy: −1.825 eV per atom, from ω-Ti (space group P6/mmm, ferrimagnetic in SCAN, unlike the real metal; SCAN puts this form 27 meV per atom lower than hcp Ti) and Cl₂ molecules.", "Magnetism: undecided, since the states that were compared may fill their orbitals differently. The results here are for the one that ends lowest, which is antiferromagnetic, with no net moment. Spins are opposed in 2/3 of the Ti–Ti pairs at 3.62 Å. The spins form alternating (100) layers, 3.1 Å apart. The moments within atomic spheres, whose radii are about 0.4 of each atom's shortest bond and so grow with it, are Ti ±1.45 μB.", "This is the lowest state found from eight collinear starts. On the structure relaxed from parallel spins, rougher runs with fewer k-points give the states these energies in meV per Ti, by the share of Ti–Ti pairs that are opposed: this order (2/3 at 3.69 Å, none at 5.96 Å and 2/3 at 6.40 Å), −48; 2/3 at 3.69 Å, all at 5.96 Å and 2/3 at 6.40 Å, −45; 2/3 at 3.69 Å, half at 5.96 Å and 2/3 at 6.40 Å, −42; 2/3 at 3.69 Å, none at 5.96 Å and 1/3 at 6.40 Å, −40; parallel, 0. With each relaxed and with the full k-points, this state lies 59 meV per Ti below parallel spins. The list leaves out further states, from −39 up.", "This order drops a symmetry axis through the Ti ions, whose partly filled d level can then take a filling of its orbitals that parallel spins may have missed. So its difference from parallel spins may not be a coupling of the spins and isn't counted as one, and the order is in doubt.", "This order strains the crystal by up to 1.1%, which is averaged out in the structure above.", "Band gap (SCAN): 0.95 eV, indirect. The least direct gap is 1.12 eV. That is in the zone of the magnetic cell, which is twice as large as the crystal's primitive cell and folds its bands."], "on_the_method": {"caveats": ["This order drops a symmetry axis through the Ti ions, whose partly filled d level can then take a filling of its orbitals that parallel spins may have missed. So its difference from parallel spins may not be a coupling of the spins and isn't counted as one, and the order is in doubt."]}}, "run_times": {"this_calculation": ["VASP, SCAN single point, 38 runs: from 34 s (3 atoms, 108 k-points, light settings) to 15 min (12 atoms, 48 k-points, spin-polarised, light settings) on 4 vCPUs, summing to 3.1 h.", "VASP, SCAN single point (12 atoms, 48 k-points, spin-polarised, light settings): 3.7 min on 16 vCPUs (AMD EPYC).", "The learned potential PET-OMat, finite-difference Hessian to precondition DFT's relaxation, 25 runs: from 7 s (3 atoms) to 10 s (6 atoms) on 4 vCPUs, summing to 3.7 min.", "VASP, SCAN relaxation, 10 runs (3 atoms, spin-polarised): from 3.2 min (320 k-points, 3 steps) to 45 min (196 k-points, 4 steps) on 4 vCPUs, summing to 3.1 h.", "VASP, SCAN relaxation, 15 runs (6 atoms, spin-polarised): from 4.3 min (80 k-points, 5 steps) to 45 min (64 k-points, 8 steps) on 16 vCPUs, summing to 3.1 h.", "VASP, SCAN single point, with its SCF unconverged, 2 runs (3 atoms, 256 k-points, spin-polarised): 26 to 28 min each on 4 vCPUs (AMD EPYC).", "VASP, check of an input that wasn't run, unfinished: 2 s on 4 vCPUs (AMD EPYC).", "VASP, check of an input that wasn't run, unfinished: 2 s on 16 vCPUs (AMD EPYC).", "VASP, SCAN relaxation, with its SCF unconverged (6 atoms, 64 k-points, spin-polarised): 99 min on 16 vCPUs (AMD EPYC).", "VASP, SCAN single point with band energies (6 atoms, 256 k-points, bands at 299 k-points, spin-polarised): 7.5 min on 16 vCPUs (Intel Xeon).", "Together these used 108 vCPU-hours."]}}